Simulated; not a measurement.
{"formula": "KNa2SbCl6", "space_group": "R3", "property": "Bader charges", "method": {"name": "r²SCAN+rVV10, with Bader's analysis of the density", "program": "our DFT code", "known_error": "In our tests on over 100 crystals, our DFT code's and VASP's mean charges of an element differed by 0.01 e in the median, and by about 0.3 e at most, in perchlorates, where our DFT code's match a calculation with all the electrons."}, "notes": ["A Bader charge is not an oxidation state: in a salt it's usually smaller, and in an alloy it also counts how the atoms share the space.", "Our own script averages the atoms' charges, and gives any maximum of the density on a bond between two like atoms of a non-metal or metalloid to those atoms.", "The values leave out spin–orbit coupling.", "The remaining notes are on the crystal's structure and ground state.", "The gap of a halide in r²SCAN+rVV10 is typically 25 to 35% too narrow, by our tests.", "With spin–orbit coupling a gap in r²SCAN+rVV10 is usually too narrow, so it needn't be nearer the real one than the gap without."], "values": {"mean_charges_e": {"K": 0.87, "Na": 0.88, "Sb": 1.71, "Cl": -0.72}, "mean_basin_volumes_Å3": {"K": 21.3, "Na": 9.2, "Sb": 19.4, "Cl": 35.2}}, "structure": {"cell": {"a": 7.123, "c": 18.829}, "sites": [["K", "3a", 0, 0, 0], ["Na", "3a", 0, 0, 0.2002], ["Na", "3a", 0, 0, 0.7184], ["Sb", "3a", 0, 0, 0.5194], ["Cl", "9b", 0.0111, 0.3461, 0.7829], ["Cl", "9b", 0.079, 0.7141, 0.2748]], "relaxed_in": "r²SCAN+rVV10", "starting_structure": "a calculated one from the Alexandria database"}, "ground_state": {"method": "r²SCAN+rVV10", "program": "our DFT code", "energy_above_hull_meV_per_atom": 35, "magnetic_order": "none"}, "run_times": {"this_property": ["Our DFT code, r²SCAN+rVV10 single point with Bader charges (10 atoms, 162 k-points): 62 s on 4 vCPUs (Intel Xeon)."]}}